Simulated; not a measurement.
{"formula": "SrCa3Pt2", "space_group": "Pmc2_1", "property": "electric field gradients and quadrupole couplings", "method": {"name": "r²SCAN", "program": "dft", "known_error": "These runs use's own PAW data, which differ from the ground state's."}, "notes": ["The gradients are for atoms at rest. Vzz is the tensor's principal value of largest size. A coupling is the size of eQVzz/h, for the isotope's tabulated quadrupole moment Q (Stone, IAEA, INDC(NDS)-0833, 2021). A site's number counts its element's sites in the structure's order.", "Spin–orbit coupling is left out, which can move the gradients at and beside Pt. In our tests it moved some heavy elements' by next to nothing, and Bi's in Bi₂Se₃ by over half."], "caution": "Some of these results are doubtful; see the notes after them.", "values": {"sites": {"Sr": {"Vzz_1e21_V_per_m2": 2.38, "asymmetry": 0.06, "isotope": "87Sr", "quadrupole_coupling_size_MHz": 17.6, "highest_NQR_line_MHz": 2.92}, "Ca1": {"Vzz_1e21_V_per_m2": -0.85, "asymmetry": 0.6, "isotope": "43Ca", "quadrupole_coupling_size_MHz": 0.839, "highest_NQR_line_MHz": 0.173}, "Ca2": {"Vzz_1e21_V_per_m2": -1.2, "asymmetry": 0.55, "isotope": "43Ca", "quadrupole_coupling_size_MHz": 1.18, "highest_NQR_line_MHz": 0.245}, "Ca3": {"Vzz_1e21_V_per_m2": 1.22, "asymmetry": 0.34, "isotope": "43Ca", "quadrupole_coupling_size_MHz": 1.21, "highest_NQR_line_MHz": 0.255}, "Pt1": {"Vzz_1e21_V_per_m2": -7.39, "asymmetry": 0.51, "Vzz_axis": "at 87° to its shortest bond (to Ca)"}, "Pt2": {"Vzz_1e21_V_per_m2": -7.92, "asymmetry": 0.65, "Vzz_axis": "towards a neighbouring Ca"}}}, "structure": {"cell": {"a": 4.519, "b": 9.19, "c": 7.841}, "sites": [["Sr", "2a", 0, 0.0822, 0], ["Ca", "2a", 0, 0.3225, 0.3788], ["Ca", "2b", 0.5, 0.1894, 0.6686], ["Ca", "2b", 0.5, 0.4211, 0.0508], ["Pt", "2a", 0, 0.3751, 0.7586], ["Pt", "2b", 0.5, 0.1317, 0.2898]], "relaxed_in": "r²SCAN", "starting_structure": "a calculated one from the Alexandria database"}, "ground_state": {"method": "r²SCAN", "program": "dft", "energy_above_hull_meV_per_atom": 11, "magnetic_order": "none"}, "notes_on_the_results": {"notes": ["By Löwdin's projections in the DFT code, Pt1's d orbitals hold 9.22 electrons, and dxy + dx²−y² − (dxz + dyz)/2 − dz² is −0.01, with z along the axis of Vzz; Pt2's d orbitals hold 9.23 electrons, and dxy + dx²−y² − (dxz + dyz)/2 − dz² is 0.00, with z along the axis of Vzz. These counts move charge from anions to cations, so they compare only between sites with like neighbours, and to about 0.03 electron. A positive imbalance makes Vzz more positive, but uneven p orbitals, which aren't counted, often outweigh it.", "The gradient at Pt1 and Pt2 is what is left of large parts that cancel.", "At Sr, Ca1, Ca2 and Ca3, a coarser mesh of k-points may change the gradient by up to a quarter, or by 0.04 × 10²¹ V/m² where it is small.", "We haven't compared a gradient at Pt1 and Pt2 with measurement, so the known error doesn't cover it."]}, "run_times": {"this_property": ["r²SCAN single point with electric field gradients (12 atoms, 588 k-points): 96 s on 4 vCPUs (Intel Xeon).", "r²SCAN single point with electric field gradients on a coarser k-mesh as a check (12 atoms, 280 k-points): 1.8 min on 4 vCPUs (Intel Xeon).", "r²SCAN single point (12 atoms, 280 k-points): 21 s on 16 vCPUs (AMD EPYC).", "Together these used 19 vCPU-minutes."]}}